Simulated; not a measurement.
{"formula": "Rb2NaAlO3", "space_group": "C2/m", "property": "orbital make-up of the electronic states", "method": {"name": "r²SCAN, with Löwdin's projections of the states", "program": "our DFT code", "known_error": "In our tests on 61 crystals, our DFT code and VASP agreed within 0.05 eV on a centre and 1 point on a share nine times in ten, but another choice of orbitals often changes a share by 10 to 60% of itself, and typically moves a centre by 0.1 eV, or by 0.3 for an early metal's d and 0.7 for a metal's p."}, "notes": ["Our DFT code projects the states on free atoms' orbitals, made orthogonal by Löwdin's method, and our own script averages over energy, so counts and shares are approximate.", "A shell's centre is the mean energy of the middle 80% of its filled states, over all its element's atoms, and its marks are the means around their 10% and 90% points. Its count includes its share of the bonds, so a formally empty shell has one too.", "What a shell has below the lowest energy that is counted, as in the 2s bands of N, O and F, is left out, so its count can be short.", "Energies are from the valence-band top, and states are counted down to −12 eV, or −17 for Rb 4p. A shell may have gaps between its marks, so its centre is a mean and needn't be a level. Weight in a distant band can pull a mark far out, and the centre too.", "The shares of the highest filled and the lowest empty state are means over any states that are degenerate with them. Those within 0.3 eV can differ, since a flatter band nearby can outweigh that state.", "These states are calculated without spin–orbit coupling, which would split Rb 4p.", "The remaining notes are on the crystal's structure and ground state.", "The gap in r²SCAN is typically 20 to 30% too narrow, by our tests."], "caution": "Some of these results are doubtful; see the notes after them.", "structure": {"cell": {"a": 6.541, "b": 11.705, "c": 6.456, "beta": 102.48}, "sites": [["Rb", "4g", 0, 0.1937, 0], ["Rb", "4h", 0, 0.2761, 0.5], ["Na", "4i", 0.3817, 0, 0.1343], ["Al", "4i", 0.1661, 0, 0.652], ["O", "4i", 0.1187, 0, 0.3612], ["O", "8j", 0.2027, 0.3806, 0.2227]], "relaxed_in": "r²SCAN", "starting_structure": "a calculated one, made by putting other elements into a structure from the Materials Project or the Crystallography Open Database and relaxing it with the learned potential PET-OMat"}, "values": {"filled_shells": {"Rb 4p": {"electrons_per_atom": 5.9, "centre_eV": -10.07, "lower_mark_eV": -10.7, "upper_mark_eV": -9.5}, "Al 3p": {"electrons_per_atom": 0.8, "centre_eV": -2.4, "lower_mark_eV": -4.9, "upper_mark_eV": -1.1}, "O 2p": {"electrons_per_atom": 5.3, "centre_eV": -1.4, "lower_mark_eV": -3.4, "upper_mark_eV": -0.3}}, "shares_within_0.3_eV_of_the_valence_band_top_percent": {"O 2p": 95, "the rest": 4}, "shares_within_0.3_eV_of_the_conduction_band_bottom_percent": {"O 2p": 3, "the rest": 97}, "shares_of_the_highest_filled_state_percent": {"O 2p": 96, "the rest": 4}, "shares_of_the_lowest_empty_state_percent": {"the rest": 99}}, "ground_state": {"method": "r²SCAN", "program": "our DFT code", "energy_above_hull_meV_per_atom": 31, "magnetic_order": "none"}, "notes_on_the_results": {"notes": ["The highest energy at which Rb 4p holds most of the states is −9.35 eV, and the next band begins 5.30 eV above that.", "The rest of the states lies in shells that aren't named, such as most elements' outer s, or in no orbital, as between the atoms. At the conduction-band bottom it is so large that the named shells are a poor description. Most metals' empty p shells aren't projected on, so their neighbours' counts and shares take in part of that weight."]}, "run_times": {"this_property": ["Our DFT code, r²SCAN single point with density of states (14 atoms, 100 k-points, 900-point k-mesh for the density of states): 25 s on 16 vCPUs (Intel Xeon)."]}}